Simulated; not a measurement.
{"material": "amorphous Ga₀.₅Si₀.₅O₁.₂₇N₀.₃₂ on 4H-SiC", "family": "amorphous insulators on GaN and silicon carbide", "design": {"channel": "4H-SiC", "host": "Si", "guest": "Ga", "share": 0.5, "nitrogen": 0.2}, "what": "one cell of amorphous Ga₀.₅Si₀.₅O₁.₂₇N₀.₃₂", "formula": "Ga24N16O60Si24", "method": "Quenched from the melt with the learned potential PET-MAD, which also gave the vibrations, and relaxed with its cell in r²SCAN (our DFT code). The gap with vibrations is from one snapshot, so its difference from the gap at rest is noisy. A gap is at Γ. It passes over one filled level for every 20 anions, and up to as many empty ones that are spread over fewer than ten atoms. The optical permittivity is from r²SCAN in VASP.", "check_against_measurements": {"summary": "Barriers for holes were compared with 18 photoemission values from three groups, mostly of simple oxides on GaN. A change of insulator within one group's values was 0.63 eV off, against 1.03 eV for predicting no change, but among the metal oxides alone it was hardly better than predicting no change. Barriers for electrons failed the same check (1.6 eV off, no better than no change), and oxynitrides, the interface's own dipole and the other properties are unchecked.", "properties": {"barrier for holes": {"bar": "missed, with an error in a change of 0.63 eV, where 0.5 was allowed and predicting no change gives 1.03", "least_change_taken_as_resolved": "0.65 eV"}}, "failed": {"barrier for electrons": "an error in a change of 1.63 eV, against a bar of 0.50 and 1.60 for predicting no change"}}, "known_limit": "Against 12 measured cases on GaN and SiC, ten of this method's conduction edges were within about 0.8 eV, as often high as low. MgO's was about 3 eV too low, and that of an oxide of Al and Ti 1.5 eV too high. So a change in the barrier for electrons between insulators was no better than predicting none.", "caveats": ["By our own rule, a cell is partly crystallised if its cations' strongest Bragg peak is over half a perfect crystal's. Glassy ones have 0.15 to 0.4 of it, and some lie between.", "The hybrid's gaps of these glasses can miss those of real films by about 2 eV either way. Silica's is 9.9 eV against a measured 8.9 (Afanas'ev and Stesmans, 2000), and MgO's barriers on GaN are 2.3 eV for holes and 0.1 for electrons, against a measured 1.2 and 2.8 (Supardan and colleagues, 2019)."], "quench_ps": 13.8, "partly_crystallised": false, "density_g_cm3": 3.547, "optical_permittivity_zz": 2.987, "gap_ev": {"r2scan": 2.748, "hse06": 3.809, "dielectric_dependent_pbe0": 5.354, "dielectric_dependent_pbe0_with_vibrations": 5.254}, "cations": {"Ga": {"anions_around": 4.083, "median_bond_angstrom": 1.885}, "Si": {"anions_around": 4.0, "median_bond_angstrom": 1.635}}, "largest_force_left_ev_angstrom": 0.033, "structure_from_learned_potential": {"lattice_angstrom": [[11.834, 0.0, 0.0], [0.0, 11.834, 0.0], [0.0, 0.0, 11.834]], "sites_fractional": [["Ga", 0.8902, 0.9129, 0.6188], ["Ga", 0.9066, 0.6932, 0.5845], ["O", 0.3938, 0.0756, 0.6843], ["Ga", 0.6009, 0.9395, 0.5252], ["N", 0.3744, 0.6507, 0.6477], ["O", 0.634, 0.353, 0.8236], ["O", 0.8999, 0.062, 0.579], ["Si", 0.0267, 0.403, 0.0601], ["Si", 0.2656, 0.8506, 0.9133], ["O", 0.5411, 0.3817, 0.2127], ["Si", 0.5168, 0.6028, 0.6765], ["O", 0.3744, 0.1657, 0.4582], ["Ga", 0.7857, 0.8104, 0.3617], ["N", 0.2703, 0.5113, 0.9152], ["N", 0.1295, 0.1407, 0.3582], ["N", 0.0031, 0.2959, 0.156], ["Ga", 0.6665, 0.0582, 0.2989], ["Si", 0.2692, 0.5108, 0.0585], ["N", 0.1708, 0.9293, 0.9847], ["Si", 0.806, 0.5568, 0.028], ["O", 0.3043, 0.0259, 0.2848], ["O", 0.4897, 0.5082, 0.7733], ["O", 0.7833, 0.3035, 0.2556], ["O", 0.4361, 0.0962, 0.9049], ["Si", 0.3899, 0.2198, 0.9383], ["Si", 0.3934, 0.1226, 0.3257], ["O", 0.9653, 0.4842, 0.3221], ["O", 0.021, 0.7942, 0.1018], ["Ga", 0.1034, 0.2611, 0.2676], ["O", 0.1975, 0.4024, 0.7148], ["O", 0.6074, 0.6937, 0.7195], ["Ga", 0.0408, 0.7466, 0.773], ["Ga", 0.3194, 0.5721, 0.5065], ["O", 0.7313, 0.1688, 0.3938], ["O", 0.245, 0.8844, 0.6065], ["Ga", 0.2346, 0.027, 0.6477], ["O", 0.5094, 0.0527, 0.3155], ["O", 0.7629, 0.89, 0.7072], ["Si", 0.952, 0.2534, 0.8683], ["Si", 0.7338, 0.3191, 0.398], ["O", 0.7275, 0.0618, 0.9208], ["O", 0.0482, 0.3478, 0.9279], ["O", 0.8718, 0.9711, 0.0753], ["Ga", 0.8786, 0.8193, 0.9892], ["O", 0.0891, 0.6864, 0.323], ["Ga", 0.6878, 0.9473, 0.8329], ["O", 0.1351, 0.4795, 0.0946], ["Si", 0.8921, 0.352, 0.6385], ["O", 0.4078, 0.458, 0.4517], ["O", 0.9834, 0.1311, 0.9182], ["N", 0.169, 0.5395, 0.5244], ["N", 0.0847, 0.992, 0.1891], ["O", 0.5994, 0.3261, 0.4415], ["Si", 0.1332, 0.8789, 0.1131], ["O", 0.0932, 0.0162, 0.741], ["Ga", 0.3562, 0.7981, 0.5594], ["O", 0.8193, 0.2953, 0.5273], ["O", 0.836, 0.3198, 0.8999], ["O", 0.9748, 0.8574, 0.8718], ["Ga", 0.2172, 0.3688, 0.8647], ["Ga", 0.0604, 0.9993, 0.8908], ["Ga", 0.2127, 0.2233, 0.4675], ["O", 0.0029, 0.4215, 0.6001], ["Si", 0.4331, 0.3233, 0.1607], ["O", 0.3267, 0.9259, 0.8185], ["Si", 0.8528, 0.5508, 0.3729], ["Ga", 0.9635, 0.7254, 0.2321], ["O", 0.885, 0.5714, 0.5048], ["O", 0.7364, 0.8163, 0.9115], ["O", 0.7641, 0.5313, 0.8972], ["O", 0.6986, 0.5276, 0.1029], ["N", 0.8327, 0.6729, 0.2993], ["O", 0.4614, 0.2471, 0.0505], ["O", 0.3339, 0.4075, 0.121], ["N", 0.7376, 0.4661, 0.371], ["O", 0.1553, 0.8987, 0.3843], ["N", 0.4954, 0.3231, 0.6301], ["O", 0.4601, 0.7889, 0.2079], ["O", 0.1049, 0.5974, 0.7334], ["O", 0.8294, 0.8114, 0.5127], ["Si", 0.1952, 0.7747, 0.3354], ["Si", 0.4333, 0.0098, 0.8008], ["N", 0.6218, 0.0807, 0.5907], ["Si", 0.7569, 0.4091, 0.834], ["Si", 0.9424, 0.9898, 0.2018], ["Si", 0.1162, 0.4869, 0.6454], ["O", 0.674, 0.0453, 0.1467], ["O", 0.0107, 0.8095, 0.6309], ["O", 0.3574, 0.799, 0.0015], ["Si", 0.8759, 0.2323, 0.183], ["Si", 0.7633, 0.0698, 0.0492], ["O", 0.8038, 0.4298, 0.7063], ["O", 0.8163, 0.194, 0.0679], ["O", 0.8986, 0.1109, 0.2491], ["O", 0.3236, 0.6202, 0.1205], ["O", 0.2537, 0.2363, 0.9386], ["O", 0.8534, 0.6814, 0.0475], ["O", 0.8814, 0.6737, 0.74], ["O", 0.3772, 0.2353, 0.2516], ["O", 0.1984, 0.7505, 0.8417], ["Ga", 0.7626, 0.1344, 0.546], ["Ga", 0.266, 0.6116, 0.7902], ["O", 0.2927, 0.7171, 0.4171], ["N", 0.1752, 0.1664, 0.6044], ["Si", 0.1679, 0.0148, 0.308], ["N", 0.9436, 0.2481, 0.7243], ["Ga", 0.4859, 0.1694, 0.5883], ["O", 0.5715, 0.5312, 0.5707], ["Ga", 0.5086, 0.8662, 0.3311], ["Ga", 0.0929, 0.4948, 0.3995], ["Si", 0.5197, 0.4125, 0.5176], ["Ga", 0.6715, 0.454, 0.2283], ["N", 0.6664, 0.9123, 0.3672], ["N", 0.4832, 0.848, 0.4864], ["O", 0.9062, 0.8852, 0.2813], ["O", 0.4194, 0.3105, 0.8399], ["O", 0.9131, 0.4756, 0.0565], ["Ga", 0.7435, 0.7335, 0.7757], ["N", 0.232, 0.81, 0.1949], ["Si", 0.5119, 0.3726, 0.7635], ["O", 0.5443, 0.9371, 0.7885], ["Si", 0.3509, 0.7546, 0.1335], ["Ga", 0.032, 0.1378, 0.6555], ["O", 0.1681, 0.3566, 0.3718]]}, "structure_after_r2scan": {"lattice_angstrom": [[11.821, -0.029, -0.549], [-0.029, 11.607, 0.125], [-0.549, 0.125, 12.075]], "sites_fractional": [["Ga", 0.8862, 0.9174, 0.6116], ["Ga", 0.8977, 0.6896, 0.583], ["O", 0.3894, 0.0718, 0.6788], ["Ga", 0.6212, 0.937, 0.5512], ["N", 0.3725, 0.6591, 0.6591], ["O", 0.6438, 0.3476, 0.8375], ["O", 0.8958, 0.0714, 0.5719], ["Si", 0.0447, 0.4041, 0.0498], ["Si", 0.2718, 0.8584, 0.9262], ["O", 0.5602, 0.3215, 0.2028], ["Si", 0.5124, 0.6071, 0.6883], ["O", 0.3716, 0.173, 0.4619], ["Ga", 0.7837, 0.8192, 0.3542], ["N", 0.2757, 0.5175, 0.9142], ["N", 0.1303, 0.14, 0.3553], ["N", 0.015, 0.2895, 0.1329], ["Ga", 0.6604, 0.0735, 0.2918], ["Si", 0.2876, 0.5106, 0.0549], ["N", 0.1753, 0.9308, 0.9912], ["Si", 0.8165, 0.5551, 0.0335], ["O", 0.3035, 0.0213, 0.2996], ["O", 0.4993, 0.5115, 0.7867], ["O", 0.8052, 0.3089, 0.2083], ["O", 0.4655, 0.1038, 0.8847], ["Si", 0.3936, 0.2066, 0.9324], ["Si", 0.3878, 0.1284, 0.3343], ["O", 0.9455, 0.483, 0.3369], ["O", 0.0216, 0.7908, 0.0997], ["Ga", 0.1021, 0.2635, 0.263], ["O", 0.1983, 0.4068, 0.711], ["O", 0.6138, 0.694, 0.7259], ["Ga", 0.0437, 0.749, 0.7756], ["Ga", 0.3035, 0.5805, 0.5224], ["O", 0.717, 0.1983, 0.3881], ["O", 0.2488, 0.8851, 0.6076], ["Ga", 0.2267, 0.029, 0.646], ["O", 0.5065, 0.068, 0.3166], ["O", 0.7461, 0.9086, 0.6744], ["Si", 0.9652, 0.2562, 0.8653], ["Si", 0.7012, 0.3363, 0.4259], ["O", 0.7029, 0.0289, 0.9184], ["O", 0.0648, 0.3526, 0.9218], ["O", 0.8641, 0.9589, 0.0709], ["Ga", 0.8902, 0.8176, 0.9864], ["O", 0.091, 0.671, 0.3105], ["Ga", 0.6856, 0.9238, 0.8111], ["O", 0.1597, 0.4716, 0.0929], ["Si", 0.8826, 0.3663, 0.6471], ["O", 0.3769, 0.4545, 0.4766], ["O", 0.9929, 0.1304, 0.9151], ["N", 0.1511, 0.5519, 0.5267], ["N", 0.0851, 0.9897, 0.1843], ["O", 0.5755, 0.3408, 0.4681], ["Si", 0.1353, 0.8776, 0.1134], ["O", 0.0934, 0.0218, 0.7386], ["Ga", 0.3655, 0.8106, 0.5625], ["O", 0.8, 0.3114, 0.5405], ["O", 0.8569, 0.328, 0.9028], ["O", 0.9789, 0.8567, 0.8695], ["Ga", 0.2259, 0.3726, 0.8589], ["Ga", 0.0677, 0.0001, 0.8853], ["Ga", 0.2089, 0.2286, 0.4674], ["O", 0.9865, 0.4439, 0.6148], ["Si", 0.4328, 0.2953, 0.157], ["O", 0.3273, 0.9385, 0.8352], ["Si", 0.8326, 0.5489, 0.3729], ["Ga", 0.948, 0.721, 0.2249], ["O", 0.8415, 0.5705, 0.5066], ["O", 0.7562, 0.7999, 0.8893], ["O", 0.7708, 0.541, 0.8952], ["O", 0.7121, 0.5028, 0.089], ["N", 0.8235, 0.676, 0.3002], ["O", 0.4275, 0.1967, 0.0638], ["O", 0.366, 0.404, 0.1013], ["N", 0.7217, 0.4545, 0.3512], ["O", 0.1516, 0.8891, 0.377], ["N", 0.4831, 0.3221, 0.654], ["O", 0.466, 0.7923, 0.2291], ["O", 0.1129, 0.6064, 0.7334], ["O", 0.831, 0.8136, 0.505], ["Si", 0.196, 0.7669, 0.3313], ["Si", 0.437, 0.0057, 0.7949], ["N", 0.62, 0.0942, 0.5883], ["Si", 0.7634, 0.4092, 0.8387], ["Si", 0.9432, 0.9859, 0.1939], ["Si", 0.1119, 0.4971, 0.6459], ["O", 0.6753, 0.048, 0.1447], ["O", 0.0056, 0.8126, 0.636], ["O", 0.3656, 0.8065, 0.0193], ["Si", 0.8837, 0.2277, 0.1503], ["Si", 0.751, 0.0551, 0.0412], ["O", 0.7944, 0.4375, 0.7139], ["O", 0.8176, 0.1761, 0.0395], ["O", 0.9041, 0.1107, 0.232], ["O", 0.339, 0.618, 0.1268], ["O", 0.2584, 0.2208, 0.8981], ["O", 0.844, 0.6867, 0.0641], ["O", 0.8889, 0.6666, 0.7364], ["O", 0.3611, 0.2418, 0.2558], ["O", 0.2048, 0.7584, 0.849], ["Ga", 0.7552, 0.1433, 0.543], ["Ga", 0.2724, 0.6238, 0.793], ["O", 0.2949, 0.7157, 0.4231], ["N", 0.1683, 0.1727, 0.5997], ["Si", 0.1666, 0.0124, 0.3086], ["N", 0.943, 0.2548, 0.7246], ["Ga", 0.4827, 0.1705, 0.5958], ["O", 0.5551, 0.5361, 0.5845], ["Ga", 0.5147, 0.8794, 0.3474], ["Ga", 0.0875, 0.5088, 0.3909], ["Si", 0.4951, 0.4151, 0.5428], ["Ga", 0.688, 0.4078, 0.203], ["N", 0.6729, 0.9298, 0.3744], ["N", 0.494, 0.8546, 0.4976], ["O", 0.9085, 0.8813, 0.2745], ["O", 0.4382, 0.3257, 0.8783], ["O", 0.9399, 0.4936, 0.0434], ["Ga", 0.7537, 0.6782, 0.7945], ["N", 0.2359, 0.8033, 0.1985], ["Si", 0.5141, 0.3724, 0.7839], ["O", 0.5347, 0.9184, 0.7731], ["Si", 0.3581, 0.7555, 0.1471], ["Ga", 0.0294, 0.1492, 0.6521], ["O", 0.1589, 0.3651, 0.3697]]}, "run_times": ["r²SCAN and HSE06 on the channel's crystal in our DFT code (8 atoms): 8 s on 16 vCPUs (Intel Xeon).", "melt, quench and vibrations of the glass with PET-MAD, 6 runs (124 atoms): 2,736 to 2,881 s each on 4 vCPUs (AMD EPYC).", "r²SCAN relaxation of the glass in our DFT code, 6 runs (124 atoms): 181 to 473 s each on 16 vCPUs (AMD EPYC, Intel Xeon).", "levels of the glass in our DFT code, once with HSE06 and twice with dielectric-dependent PBE0, 6 runs (124 atoms): 323 to 810 s each on 16 vCPUs (AMD EPYC, Intel Xeon).", "melt and quench of the insulator on the channel with PET-MAD, 10 runs (293 atoms): 698 to 1,502 s each on 16 vCPUs (AMD EPYC, Intel Xeon).", "r²SCAN relaxation of the stack in our DFT code, 10 runs (389 atoms): 133 to 384 s each on 16 vCPUs (AMD EPYC, Intel Xeon)."]}